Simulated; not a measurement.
{"formula": "SrSb2O6", "space_group": "P-31m", "property": "Seebeck coefficient against doping and temperature", "of": {"carriers": "electrons"}, "method": {"name": "Boltzmann equation at a constant relaxation time, on r²SCAN's bands with spin–orbit coupling", "program": "The DFT code and BoltzTraP2 26.3.1"}, "notes": ["BoltzTraP2 interpolated the bands from 65 k-points that symmetry leaves distinct, and misses further points near the edges by about 3 meV.", "Each mass is that of one parabolic band with as many electrons and the same conductivity or Seebeck coefficient.", "The values without an axis are for grains of all orientations side by side.", "While one sign of carrier conducts, the coefficient depends on how the relaxation time changes with energy, and not on its length. The second set of values has scattering in proportion to the density of states, which in doped crystals missed measurements by more, nearly always falling short, and sometimes had the wrong sign.", "The highest power factor is sought among the dopings of 10¹⁷ to 10²¹ per cm³ that give the coefficient the carriers' own sign, and leave the Fermi level within 0.5 eV of the gap.", "Doping only moves the Fermi level in the static crystal's bands, which is crude at 10²¹ per cm³. Phonon drag and polarons are left out, and whether the crystal can be so doped or so heated isn't calculated.", "The remaining notes are on the crystal's structure and ground state.", "The gap in r²SCAN is typically 20 to 30% too narrow, by our tests."], "caution": "Some of these results are doubtful; see the notes after them.", "values": {"net_doping_per_cm3": [1e+18, 1e+19, 1e+20, 1e+21], "seebeck_coefficient_microvolt_per_K": {"300 K": [-384, -195, -60, null], "600 K": [-475, -280, -112, null], "900 K": [-529, -333, -153, null]}, "seebeck_coefficient_with_scattering_by_density_of_states_microvolt_per_K": {"300 K": [-334, -152, -36, null], "600 K": [-424, -231, -73, null], "900 K": [-476, -280, -106, null]}, "seebeck_coefficient_by_axis_microvolt_per_K": {"a": {"300 K": [-384, -196, -60, null], "600 K": [-476, -281, -113, null], "900 K": [-530, -334, -154, null]}, "c": {"300 K": [-383, -194, -59, null], "600 K": [-473, -278, -109, null], "900 K": [-526, -329, -148, null]}}, "conductivity_over_relaxation_time_1e18_per_ohm_m_s": {"300 K": [0.065, 0.65, 6.0, null], "600 K": [0.063, 0.62, 5.9, null], "900 K": [0.06, 0.6, 5.7, null]}, "conductivity_over_relaxation_time_by_axis_1e18_per_ohm_m_s": {"a": {"300 K": [0.074, 0.73, 6.8, null], "600 K": [0.071, 0.7, 6.7, null], "900 K": [0.068, 0.68, 6.5, null]}, "c": {"300 K": [0.049, 0.49, 4.5, null], "600 K": [0.047, 0.46, 4.3, null], "900 K": [0.044, 0.44, 4.1, null]}}, "fermi_level_above_the_conduction_band_bottom_eV": {"300 K": [-0.05, 0.02, 0.17, null], "600 K": [-0.15, -0.03, 0.16, null], "900 K": [-0.28, -0.1, 0.13, null]}, "conductivity_mass_in_electron_masses": {"300 K": [0.43, 0.43, 0.47, null], "600 K": [0.45, 0.45, 0.48, null], "900 K": [0.47, 0.47, 0.49, null]}, "seebeck_mass_in_electron_masses": {"300 K": [0.43, 0.43, 0.44, null], "600 K": [0.43, 0.43, 0.44, null], "900 K": [0.44, 0.44, 0.45, null]}, "highest_power_factor_over_relaxation_time_1e10_W_per_m_K2_s": {"300 K": 2.7, "600 K": 7.5, "900 K": 13}, "doping_at_that_power_factor_per_cm3": {"300 K": 3e+19, "600 K": 7e+19, "900 K": 1e+20}, "seebeck_coefficient_at_that_power_factor_microvolt_per_K": {"300 K": -130, "600 K": -135, "900 K": -137}, "gap_of_these_bands_eV": 3.74}, "structure": {"cell": {"a": 5.291, "c": 5.397}, "sites": [["Sr", "1a", 0, 0, 0], ["Sb", "2d", "1/3", "2/3", 0.5], ["O", "6k", 0.3771, 0, 0.2951]], "relaxed_in": "r²SCAN", "starting_structure": "a measured one from the Crystallography Open Database"}, "ground_state": {"method": "r²SCAN", "program": "dft", "energy_above_hull_meV_per_atom": 0, "magnetic_order": "none"}, "notes_on_the_results": {"notes": ["The bands have a gap of 3.74 eV, against a gap of 3.73 eV without spin–orbit coupling.", "Within 0.3 eV of their bottom, the conduction bands have minima at Γ (one valley).", "A null Seebeck coefficient at one doping is where the Fermi level would lie over 0.5 eV beyond the gap, which wasn't calculated."], "on_the_method": {"known_error": "In our only tests with gaps over 1 eV in r²SCAN, on three oxides and TiCoSb, whose gaps reach 2.2 eV, it fell short of all 14 measured coefficients, typically by a third."}}, "run_times": {"this_property": ["r²SCAN+SOC single point with band energies, 2 runs (9 atoms, 81 k-points): 8 s (bands at 44 k-points) and 11 s (bands at 55 k-points) on 16 vCPUs (AMD EPYC).", "r²SCAN+SOC single point with band energies (9 atoms, 81 k-points, bands at 6 k-points): 13 s on 4 vCPUs (AMD EPYC).", "BoltzTraP2, band interpolation and Boltzmann transport (9 atoms, 11 bands, 65 irreducible k-points): 8 s on 4 vCPUs (Intel Xeon).", "BoltzTraP2, band interpolation and search for valleys (9 atoms, 11 bands, 65 irreducible k-points): 3 s on 4 vCPUs (Intel Xeon).", "Together these used 6.7 vCPU-minutes."]}}